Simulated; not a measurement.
{"formula": "Co2Br3Cl", "space_group": "Pmm2", "property": "effective masses", "method": {"name": "r²SCAN+U+rVV10 without spin–orbit coupling or phonons, as the bare bands' conductivity masses, averaged over each edge's carriers at 300 K", "program": "The DFT code and BoltzTraP2 26.3.1"}, "notes": ["The layers lie in the ab plane.", "A carrier's mass is the harmonic mean over directions.", "The distance to the next band is the least at one k-point, among the states within 0.1 eV of the edge.", "The masses are averaged over magnetic domains.", "The moments are held in their order, which a real crystal may have lost at 300 K. Another order, even of nearly the same energy, can halve or double a heavy mass.", "Values are capped at 50 mₑ. A heavier mass is only rough, and the interpolation's noise can make it far too light.", "These masses can depend strongly on the U, and with the same U two codes differed by a quarter in one of our tests. Real carriers in such a crystal may hop as small polarons, which are left out.", "The remaining notes are on the crystal's structure and ground state.", "In our tests on five chlorides and bromides, the gap in r²SCAN with a U was up to 1.5 eV too narrow.", "r²SCAN+U+rVV10 can choose the wrong magnetic order, or give one to a crystal that really has none."], "caution": "Some of these results are doubtful; see the notes after them.", "values": {"electron_mass_mₑ": 8.3, "electron_masses_by_direction_mₑ": {"along a": 4.6, "along b": 8.9, "along c": 30}, "electron_mass_within_layers_mₑ": 6.1, "electron_density_of_states_mass_mₑ": 9.9, "effective_density_of_conduction_states_at_300_K_per_cm3": 7.9e+20, "distance_to_the_next_conduction_band_of_its_spin_eV": 0.01, "hole_mass_mₑ": 2.1, "hole_masses_by_direction_mₑ": {"along a": 1.0, "along b": 2.2, "along c": "over 50"}, "hole_mass_within_layers_mₑ": 1.4, "hole_density_of_states_mass_mₑ": 3.2, "effective_density_of_valence_states_at_300_K_per_cm3": 1.4e+20, "distance_to_the_next_valence_band_of_its_spin_eV": 0.1}, "structure": {"cell": {"a": 3.794, "b": 3.836, "c": 11.136}, "sites": [["Co", "1a", 0, 0, 0], ["Co", "1d", 0.5, 0.5, 0.4851], ["Br", "1b", 0, 0.5, 0.3511], ["Br", "1b", 0, 0.5, 0.8678], ["Br", "1c", 0.5, 0, 0.6176], ["Cl", "1c", 0.5, 0, 0.1159]], "relaxed_in": "r²SCAN+U+rVV10 (U = 2.3 eV on Co)", "starting_structure": "a calculated one from the Open Quantum Materials Database"}, "ground_state": {"method": "r²SCAN+U+rVV10", "program": "dft", "energy_above_hull_meV_per_atom": 56, "magnetic_order": "antiferromagnetic"}, "notes_on_the_results": {"notes": ["Holes: 1.02 mₑ along a, 2.23 along b and 1900 along c, with a harmonic mean of 2.10. Within the layers the mass runs from 1.02 mₑ along a to 2.23 along b, with a harmonic mean of 1.40. Their density-of-states mass, with all bands and valleys, is 3.17 mₑ. At the edge's own wavevector, the next band of its spin lies 0.10 eV lower. Among the states within 0.1 eV of the edge, that vertical distance is no smaller.", "The magnetic cell is twice as large as the crystal's primitive cell. That folds the bands, so the next band can be the same one, brought from another wavevector."], "on_the_method": {"known_error": "We have no test on magnets or on bands as narrow as its electrons', whose masses depend strongly on the functional and the U, and whose real carriers often hop as small polarons."}}, "run_times": {"this_property": ["r²SCAN+U+rVV10 single point with band energies, 5 runs (12 atoms, 128 k-points, spin-polarised): from 24 s (bands at 257 k-points) to 1.7 min (bands at 320 k-points) on 16 vCPUs, summing to 3.8 min.", "BoltzTraP2, band interpolation and Boltzmann transport (12 atoms, 18 bands, 570 irreducible k-points): 8 s on 4 vCPUs (AMD EPYC).", "Together these used 62 vCPU-minutes."]}}